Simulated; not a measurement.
{"formula": "LiAc2HS3", "space_group": "Immm", "property": "refractive index and optical absorption", "method": {"name": "r²SCAN by independent particles, moved to HSE06's gap, without excitons, local fields, phonons or spin–orbit coupling", "program": "dft", "known_error": "In our tests on 54 crystals with direct gaps over 1.2 eV, it missed the refractive index measured below the gap by 3% on average, while Abbe numbers were about a quarter too high, and absorption near the edge was often only half the measured."}, "notes": ["The onsets share the error of HSE06's gap. In our tests on 150 semiconductors to which it gave 1 to 4 eV, HSE06 missed the measured gap by 0.3 eV on average, and was up to about 1 eV too narrow in ionic ones.", "Coordinates of k are in the reciprocal axes of the conventional cell.", "The remaining notes are on the crystal's structure and ground state.", "The gap in r²SCAN is typically 20 to 30% too narrow, by our tests."], "caution": "Some of these results are doubtful; see the notes after them.", "values": {"refractive_index_at_long_wavelengths": 2.42, "electronic_permittivity": 5.86, "refractive_index_at_589_nm": 2.55, "refractive_index_at_589_nm_by_polarisation": {"along a": 2.55, "along b": 2.5, "along c": 2.6}, "birefringence_at_long_wavelengths": 0.083, "birefringence_at_589_nm": 0.098, "abbe_number": null, "onset_of_direct_absorption_at_1_per_μm_eV": 2.98, "onset_above_band_gap_eV": 1.0, "onset_of_direct_absorption_at_10_per_μm_eV": 3.89, "direct_absorption_at_589_nm_per_μm": 0, "efficiency_of_an_ideal_solar_cell_0.5_μm_thick_by_direct_absorption_percent": 2.9}, "structure": {"cell": {"a": 4.222, "b": 4.504, "c": 15.808}, "sites": [["Li", "2a", 0, 0, 0], ["Ac", "4i", 0, 0, 0.3668], ["H", "2b", 0, 0.5, 0.5], ["S", "2d", 0.5, 0, 0.5], ["S", "4i", 0, 0, 0.175]], "relaxed_in": "r²SCAN", "starting_structure": "a calculated one, made by putting other elements into a structure from the Materials Project or the Crystallography Open Database and relaxing it with the learned potential PET-OMat"}, "ground_state": {"method": "r²SCAN", "program": "dft", "energy_above_hull_meV_per_atom": 50, "magnetic_order": "none"}, "notes_on_the_results": {"notes": ["Every transition is moved up by 0.45 eV, which makes the least direct gap 2.93 eV, as in HSE06. The band gap in HSE06 is 1.98 eV, and without phonons nothing is absorbed between the two.", "The transition across r²SCAN's least direct gap, at a point near k = (0, 0, 0.79), is weak: its Kane energy 2|p|²/m is 0.53 eV, as a mean over polarisations (0.00 along a, 0.00 along b and 1.6 along c). The first transition at that point whose mean Kane energy is 1 eV or more lies 0.90 eV higher.", "Some polarisation reaches 1 per μm at 2.93 eV, and at 3.34 eV all of them do, a spread of 0.41 eV. By axis, it is first reached at 3.34 eV along a, 3.10 eV along b and 2.93 eV along c.", "Up to 10 eV, the mean ε₂, smoothed by 0.1 eV, has peaks of 10 at 6.4 eV and 9.9 at 7.3 eV.", "The mean index rises by 0.1105 from 656 to 486 nm, for an Abbe number of 14.0, which doesn't count, since with phonons the crystal would absorb some of that light across its indirect gap.", "Sunlight (AM1.5G) offers 15.1 mA/cm² above the band gap of 1.98 eV, of which a film 500 nm thick on a mirror, with no reflection at its front, absorbs 1.9 by direct transitions. With only the radiative loss of a perfect absorber with that gap, a film's efficiency would be 2.9%. With so indirect a gap a real film also absorbs with a phonon's help, as silicon does, and could be far more efficient."]}, "run_times": {"this_property": ["HSE06 single point with band energies (7 atoms, 64 k-points, bands at 4 k-points): 15 s on 16 vCPUs (AMD EPYC).", "r²SCAN single point with independent-particle optics, 2 runs (7 atoms, 144 k-points): 10 s (1 k-point for the optics, 37 empty bands) and 85 s (53 empty bands, k·p interpolation between the k-points) on 4 vCPUs (AMD EPYC).", "Together these used 10 vCPU-minutes."]}}